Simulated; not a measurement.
{"material": "amorphous SiO₂/largely crystalline HfO₂ with an oxide layer of 75% Ti and 25% Sr", "family": "dipole layers between amorphous silica and largely crystalline hafnia", "design": {"dopant": "Ti", "codopant": "Sr", "share": 25}, "added_cations_1e14_per_cm2": {"Sr": 1.81, "Ti": 5.44}, "method": "Learned potentials made this structure. NEP89 quenched the two films, and PET-MAD relaxed them, and then, with every mass set to 25 u, melted the middle of the stack at 5000 K, held it at 3200 K for 4.5 ps, cooled it to 1400 K in 9 ps and then to 100 K, and relaxed it. r²SCAN at 500 eV (PAW, Γ point, dipole correction) then relaxed it for up to 12 steps, towards 0.12 eV/Å. Atoms tagged 0 stayed where the potentials put them, and those tagged 2 moved as one body. The undoped stacks' and crystalline oxides' values were calculated beforehand in the DFT code, with the same PAW files. A threshold shift is the vacuum step of a blank, which is the same stack with a layer of HfO₂, less this stack's.", "check_against_measurements": "This method missed its check: for six elements, differences between mean shifts were 0.32 V off, where 0.25 was allowed and predicting no change gives 0.44. That supports a large change's direction, and not its size. The other quantities are unchecked. Measured with Sr alone, in other stacks: the most negative of five caps of unknown dose (Kirsch et al., Applied Physics Letters, 2008), whose shifts were 0.25 to 0.6 V in size (Sivasubramani et al., VLSI Symposium 2007). Measured with Ti alone, in other stacks: about +0.25 V for 1 nm of its oxide (Maeng et al., Applied Physics Letters 96, 082905, 2010).", "limits": "There is no silicon channel, gate metal or fixed charge, and the layer was put at the interface by hand. The potentials have no explicit long-range electrostatics. PET-MAD's energies favour large dipoles more than r²SCAN's do, so it probably exaggerates differences between layers. The slab's free faces can set its gap. The melt's height is fixed by an assumed volume for each oxide, which the added thickness mostly repeats.", "note": "This is one small glass. Its step scatters from glass to glass by 0.6 to 1.2 V, depending on the layer, so only the mean of many is a prediction. A state's shares are as the DFT code divides it among the atoms, and another division would give other shares.", "zero_of_the_shifts": "The blank only adds HfO₂ to HfO₂, which should shift nothing, yet its vacuum step lies 0.26 ± 0.05 V from that of the stack with no layer, for an unknown cause. So the zero of these shifts is unsure by about that much, and those from the blank were mostly more negative than the measured ones.", "threshold_shift_of_all_cells_V": {"mean": -0.443, "standard_error": 0.079, "cells": 128, "mean_from_the_stack_with_no_layer": -0.178}, "r2SCAN": {"vacuum_step_hafnia_less_silica_eV": -1.484, "slab_gap_eV": 2.591, "highest_filled_state_shares": {"O": 0.94, "Si": 0.04, "Hf": 0.0, "Sr": 0.01, "Ti": 0.01}, "lowest_empty_state_shares": {"O": 0.19, "Si": 0.01, "Hf": 0.02, "Sr": 0.0, "Ti": 0.79}, "threshold_shift_V": -0.292, "largest_force_left_eV_per_angstrom": 0.052, "dopants": {"Sr": {"effective_coordination_number": 4.43, "oxygen_bond_angstrom": 2.475, "share_of_its_oxygens_on_Si": 0.45, "share_of_its_oxygens_on_Hf": 0.45}, "Ti": {"effective_coordination_number": 4.49, "oxygen_bond_angstrom": 1.88, "share_of_its_oxygens_on_Si": 0.35, "share_of_its_oxygens_on_Hf": 0.61}}, "Si_O_Si_bridges": 42, "oxygens_on_one_Si": 12, "O_O_bonds": 0}, "structure_from_the_learned_potentials": {"cell_angstrom": [10.5, 10.5, 29.0], "elements": "O O Si O Si Si Si O O O O Si O O O O O O O Si O Si O Si O Si Si O O Si O Si O O O O O Si O O Si O Si Si O O Si O O O O Si Si O O O Si O Si O O O O O O O O Si O Si Si O O O O O Hf O O Hf Hf Hf O O Hf O O O O O Hf O O Hf Hf Hf Hf O O O O O Hf O Hf O O O Hf O O O O O O O Hf Hf Hf Hf Hf O Hf Hf O O O O O O Hf O O Hf O O O Hf O O Hf O O O O O Sr O O O Sr Ti Ti O O O O Ti O O Ti O Ti O O Ti", "tags": "1010111001001001011010101001001001000011101110100000010011100111011000101121211111112112222112121211112112212112222211111121211111112111122111111111111111111111111111", "positions_angstrom": [[3.631, 1.426, 10.046], [4.858, 1.587, 7.609], [4.982, 6.875, 9.492], [4.294, 5.002, 6.688], [0.514, 3.781, 11.134], [3.091, 2.363, 11.335], [0.832, 6.819, 10.948], [9.667, 4.363, 6.092], [8.791, 8.791, 8.235], [1.581, 2.595, 10.817], [9.619, 6.216, 7.755], [8.195, 3.984, 6.713], [4.236, 5.891, 10.487], [8.882, 0.385, 5.141], [7.023, 5.058, 6.357], [9.705, 3.309, 10.355], [2.601, 3.229, 5.876], [3.132, 1.406, 12.636], [7.224, 2.447, 10.228], [2.325, 1.642, 5.977], [8.255, 8.776, 14.99], [7.65, 1.052, 5.986], [2.042, 7.738, 10.573], [9.894, 7.629, 8.492], [5.853, 8.275, 14.609], [5.708, 5.776, 6.944], [1.197, 8.036, 6.216], [0.557, 6.897, 12.588], [0.794, 8.129, 7.813], [0.125, 5.529, 6.662], [5.749, 8.022, 10.339], [8.999, 10.402, 8.241], [2.305, 1.253, 7.58], [3.198, 6.053, 12.944], [0.942, 1.291, 5.234], [7.701, 0.554, 7.538], [5.988, 5.991, 8.532], [3.509, 1.893, 8.487], [6.396, 0.016, 10.629], [7.809, 6.647, 13.221], [4.211, 5.272, 11.963], [0.524, 9.231, 5.363], [5.992, 9.182, 11.459], [7.319, 8.093, 13.841], [7.902, 4.1, 13.543], [8.339, 3.732, 8.31], [8.086, 4.341, 15.229], [3.242, 3.494, 8.496], [4.696, 9.592, 7.053], [5.389, 7.23, 6.283], [7.774, 2.646, 5.934], [4.857, 0.524, 6.351], [4.173, 8.086, 6.96], [7.758, 4.927, 10.967], [3.883, 7.493, 8.454], [3.593, 0.827, 5.368], [8.208, 3.701, 9.942], [10.079, 9.422, 18.232], [7.31, 5.263, 12.526], [1.544, 5.079, 7.322], [6.196, 0.616, 5.453], [8.05, 1.187, 12.353], [3.817, 3.726, 11.688], [10.022, 7.344, 10.078], [0.556, 6.672, 5.595], [8.934, 0.416, 9.806], [0.291, 3.76, 12.713], [10.387, 0.167, 5.721], [2.803, 8.039, 6.1], [2.924, 4.26, 7.091], [7.699, 0.987, 10.77], [10.269, 0.291, 7.331], [5.573, 4.002, 18.007], [8.566, 0.825, 21.059], [6.147, 4.231, 22.036], [5.728, 0.64, 17.798], [1.872, 5.977, 23.012], [5.094, 5.993, 20.564], [10.079, 2.453, 18.444], [1.551, 6.005, 19.342], [0.74, 3.361, 14.53], [3.807, 0.615, 17.284], [0.094, 1.648, 14.947], [7.819, 9.492, 19.539], [9.557, 0.728, 22.79], [7.997, 4.199, 17.418], [0.616, 0.65, 19.772], [6.146, 0.73, 22.043], [8.343, 2.478, 23.137], [3.202, 7.729, 22.974], [7.035, 5.983, 21.417], [2.309, 9.534, 17.356], [2.454, 2.43, 17.51], [1.872, 9.474, 23.016], [4.122, 7.739, 21.116], [7.036, 2.48, 21.418], [1.533, 2.432, 19.309], [8.341, 5.973, 23.133], [8.547, 7.646, 21.049], [2.051, 5.785, 17.377], [10.018, 5.987, 18.112], [3.083, 7.69, 19.131], [9.559, 4.229, 22.777], [6.647, 0.442, 14.91], [6.693, 2.367, 17.366], [3.198, 0.726, 22.963], [0.121, 2.471, 22.074], [7.649, 5.957, 19.386], [7.036, 9.48, 21.421], [8.532, 4.174, 21.025], [2.623, 6.003, 21.145], [8.341, 9.474, 23.143], [0.12, 5.976, 22.077], [0.12, 9.474, 22.086], [6.145, 7.73, 22.044], [0.832, 4.224, 23.85], [4.149, 4.232, 21.121], [4.141, 0.717, 21.122], [6.866, 9.558, 16.434], [9.14, 4.16, 19.051], [3.701, 4.136, 17.292], [5.698, 5.307, 12.586], [9.558, 7.729, 22.786], [8.962, 7.816, 19.022], [3.2, 4.23, 22.962], [3.748, 0.177, 15.115], [3.178, 0.662, 19.25], [2.597, 9.424, 21.132], [7.503, 7.778, 17.469], [5.078, 2.476, 20.605], [6.656, 5.844, 17.514], [5.089, 9.467, 20.587], [0.832, 0.729, 23.859], [9.096, 0.657, 19.026], [5.527, 2.435, 13.51], [7.597, 2.381, 19.295], [4.873, 9.021, 17.031], [1.871, 2.476, 23.01], [0.831, 7.723, 23.858], [7.072, 5.543, 15.586], [1.559, 9.418, 19.24], [0.465, 7.549, 15.531], [4.694, 2.411, 16.298], [2.6, 2.485, 21.131], [4.652, 6.182, 17.244], [2.351, 8.796, 13.488], [2.462, 9.806, 11.248], [2.779, 3.158, 14.752], [8.168, 0.516, 17.175], [0.619, 4.268, 19.788], [10.399, 9.951, 15.705], [0.412, 6.008, 16.284], [1.846, 6.924, 13.869], [7.235, 8.927, 12.445], [3.27, 7.63, 15.369], [3.158, 4.273, 19.228], [1.512, 5.352, 14.947], [3.978, 1.93, 14.327], [7.592, 2.78, 15.513], [0.521, 7.695, 19.759], [7.155, 1.788, 13.876], [1.019, 5.219, 10.619], [3.61, 7.768, 17.172], [9.702, 4.591, 15.467], [4.652, 9.339, 12.384], [4.02, 9.001, 14.225]]}, "structure_after_r2SCAN": {"cell_angstrom": [10.5, 10.5, 29.0], "elements": "O O Si O Si Si Si O O O O Si O O O O O O O Si O Si O Si O Si Si O O Si O Si O O O O O Si O O Si O Si Si O O Si O O O O Si Si O O O Si O Si O O O O O O O O Si O Si Si O O O O O Hf O O Hf Hf Hf O O Hf O O O O O Hf O O Hf Hf Hf Hf O O O O O Hf O Hf O O O Hf O O O O O O O Hf Hf Hf Hf Hf O Hf Hf O O O O O O Hf O O Hf O O O Hf O O Hf O O O O O Sr O O O Sr Ti Ti O O O O Ti O O Ti O Ti O O Ti", "tags": "1010111001001001011010101001001001000011101110100000010011100111011000101121211111112112222112121211112112212112222211111121211111112111122111111111111111111111111111", "positions_angstrom": [[3.705, 1.339, 10.02], [4.858, 1.587, 7.609], [4.946, 6.799, 9.475], [4.294, 5.002, 6.688], [0.534, 3.615, 10.984], [3.068, 2.235, 11.278], [0.822, 6.681, 10.878], [9.667, 4.363, 6.092], [8.791, 8.791, 8.235], [1.644, 2.505, 10.571], [9.619, 6.216, 7.755], [8.195, 3.984, 6.713], [4.291, 5.711, 10.423], [8.882, 0.385, 5.141], [7.023, 5.058, 6.357], [9.694, 3.079, 10.312], [2.601, 3.229, 5.876], [2.953, 1.32, 12.616], [7.224, 2.314, 10.219], [2.325, 1.642, 5.977], [8.409, 8.414, 14.84], [7.65, 1.052, 5.986], [2.087, 7.539, 10.541], [9.894, 7.629, 8.492], [5.987, 7.889, 14.462], [5.708, 5.776, 6.944], [1.197, 8.036, 6.216], [0.558, 6.691, 12.511], [0.794, 8.129, 7.813], [0.125, 5.529, 6.662], [5.729, 7.909, 10.329], [8.999, 10.402, 8.241], [2.305, 1.253, 7.58], [3.304, 5.922, 12.824], [0.942, 1.291, 5.234], [7.701, 0.554, 7.538], [5.988, 5.991, 8.532], [3.509, 1.893, 8.487], [6.45, -0.123, 10.606], [7.948, 6.362, 13.097], [4.302, 5.084, 11.894], [0.524, 9.231, 5.363], [6.068, 9.036, 11.423], [7.446, 7.782, 13.694], [8.016, 3.773, 13.378], [8.339, 3.732, 8.31], [8.284, 3.852, 15.065], [3.242, 3.494, 8.496], [4.696, 9.592, 7.053], [5.389, 7.23, 6.283], [7.774, 2.646, 5.934], [4.857, 0.524, 6.351], [4.173, 8.086, 6.96], [7.803, 4.79, 10.888], [3.883, 7.493, 8.454], [3.593, 0.827, 5.368], [8.22, 3.556, 9.907], [10.262, 8.826, 18.01], [7.391, 4.985, 12.464], [1.544, 5.079, 7.322], [6.196, 0.616, 5.453], [8.18, 0.922, 12.286], [3.824, 3.56, 11.689], [10.035, 7.345, 10.074], [0.556, 6.672, 5.595], [8.996, 0.366, 9.794], [0.462, 3.488, 12.57], [10.387, 0.167, 5.721], [2.803, 8.039, 6.1], [2.924, 4.26, 7.091], [7.74, 0.862, 10.727], [10.269, 0.291, 7.331], [5.762, 3.422, 17.737], [8.752, 0.201, 20.808], [6.343, 3.59, 21.778], [5.923, 0.071, 17.64], [2.068, 5.336, 22.755], [5.3, 5.354, 20.286], [10.284, 1.842, 18.195], [1.752, 5.378, 19.098], [1.013, 2.943, 14.321], [3.99, 0.017, 17.122], [0.531, 1.189, 14.73], [7.996, 8.889, 19.276], [9.753, 0.087, 22.532], [8.197, 3.622, 17.132], [0.806, 0.041, 19.553], [6.341, 0.089, 21.785], [8.539, 1.837, 22.879], [3.398, 7.088, 22.716], [7.231, 5.342, 21.16], [2.486, 8.943, 17.157], [2.677, 1.768, 17.32], [2.068, 8.833, 22.758], [4.322, 7.094, 20.871], [7.232, 1.838, 21.16], [1.722, 1.83, 19.082], [8.537, 5.332, 22.875], [8.735, 7.028, 20.789], [2.21, 5.174, 17.116], [10.192, 5.4, 17.871], [3.27, 7.06, 18.893], [9.755, 3.588, 22.52], [6.694, -0.01, 14.832], [6.9, 1.773, 17.123], [3.394, 0.085, 22.706], [0.316, 1.829, 21.816], [7.85, 5.324, 19.141], [7.231, 8.839, 21.163], [8.733, 3.546, 20.772], [2.827, 5.364, 20.894], [8.537, 8.833, 22.886], [0.316, 5.335, 21.819], [0.315, 8.833, 21.828], [6.341, 7.089, 21.787], [1.028, 3.582, 23.592], [4.34, 3.591, 20.852], [4.35, 0.074, 20.886], [7.028, 9.014, 16.332], [9.327, 3.553, 18.793], [3.87, 3.536, 16.991], [5.778, 5.047, 12.539], [9.753, 7.088, 22.528], [9.16, 7.207, 18.771], [3.396, 3.589, 22.704], [3.8, -0.232, 14.969], [3.358, 0.01, 19.057], [2.799, 8.772, 20.891], [7.657, 7.2, 17.267], [5.277, 1.835, 20.344], [6.794, 5.258, 17.316], [5.29, 8.82, 20.334], [1.028, 0.088, 23.602], [9.303, 0.06, 18.799], [5.535, 1.979, 13.336], [7.806, 1.809, 19.048], [5.029, 8.481, 16.85], [2.067, 1.834, 22.753], [1.027, 7.082, 23.6], [7.272, 5.064, 15.415], [1.739, 8.803, 19.026], [0.604, 7.113, 15.413], [4.915, 1.816, 16.095], [2.802, 1.863, 20.882], [4.807, 5.608, 16.978], [2.407, 8.539, 13.419], [2.554, 9.61, 11.203], [3.055, 2.95, 14.911], [8.367, 0.0, 16.955], [0.786, 3.663, 19.544], [10.603, 9.519, 15.504], [0.58, 5.511, 16.067], [1.886, 6.659, 13.745], [7.335, 8.684, 12.342], [3.396, 7.187, 15.178], [3.321, 3.663, 18.963], [1.622, 4.995, 14.657], [4.058, 1.557, 14.276], [7.786, 2.272, 15.264], [0.712, 7.069, 19.527], [7.157, 1.307, 13.762], [0.899, 5.092, 10.472], [3.784, 7.199, 16.967], [9.916, 4.036, 15.26], [4.745, 9.216, 12.368], [4.108, 8.619, 14.114]]}, "run_times": ["melt and quench of 2 cells with the learned potential PET-MAD, 64 runs (166 atoms): 2,059 to 6,243 s each on 4 vCPUs (AMD EPYC, Intel Xeon).", "r²SCAN relaxation, 128 runs (166 atoms): 95 to 902 s each on 16 vCPUs (AMD EPYC, Intel Xeon).", "HSE06 single point, 4 runs (166 atoms): 474 to 616 s each on 16 vCPUs (AMD EPYC)."]}